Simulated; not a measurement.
{"formula": "Cs4USe4", "space_group": "I-42m", "property": "magnetic ordering temperature, exchange couplings and magnons", "method": {"name": "r²SCAN+rVV10 fit to collinear orders' energies, with a classical Monte Carlo", "program": "The DFT code and UppASD 6.0.2", "known_error": "Our tests had too few crystals with such spins to give its error."}, "notes": ["These values belong to the calculated collinear order, which may well not be the real one, and another order would have others.", "The couplings are from the energies of collinear orders, with the relaxed crystal held. 10 runs were made, in cells of up to 36 atoms. The k-meshes have 15 to 36 points.", "The Curie–Weiss temperature is much rougher than an ordering temperature, and can have the wrong sign where couplings compete.", "With the same couplings, quantum spins S would have mean-field and Curie–Weiss temperatures (S + 1)/S times as large as these classical ones.", "The remaining notes are on the crystal's structure and ground state.", "A partly filled 5f shell has several states in r²SCAN, and a calculation can end in one that is up to 0.1 eV per atom above the lowest, with another gap and another ranking of the magnetic orders.", "The ground state's moments on uranium are the spins alone, without the orbital moments that spin–orbit coupling brings. The real moments on uranium, and their order, may be quite different, or they may vanish.", "r²SCAN puts the filled 5f levels of uranium too high and the empty ones too low, so the real gap may be much wider than r²SCAN's.", "With spin–orbit coupling a gap in r²SCAN+rVV10 is usually too narrow, so it needn't be nearer the real one than the gap without.", "r²SCAN+rVV10 can choose the wrong magnetic order, or give one to a crystal that really has none."], "caution": "Some of these results are doubtful; see the notes after them.", "values": {"curie_temperature_K": null}, "structure": {"cell": {"a": 7.346, "c": 14.594}, "sites": [["Cs", "8i", 0.1949, 0.1949, 0.3563], ["U", "2a", 0, 0, 0], ["Se", "8i", 0.2077, 0.2077, 0.1098]], "relaxed_in": "r²SCAN+rVV10", "starting_structure": "a calculated one from the Alexandria database"}, "ground_state": {"method": "r²SCAN+rVV10", "program": "dft", "energy_above_hull_meV_per_atom": 72, "magnetic_order": "ferromagnetic", "kind_of_order_is_decided_in_this_method": false}, "notes_on_the_results": {"notes": ["Those differ slightly, which adds to the error of any difference between the runs, and can by itself fail a check.", "The fit is too poor for any of the figures below to be given as a value. Such a misfit comes from couplings of more than two spins, from orbitals that are filled differently in different orders, or from longer couplings than could be fitted.", "They are fitted to E = −Σ J e·e over pairs of unit vectors, so a positive J favours parallel spins. There are 2 couplings, out to 9.0 Å, which take in those of longer bonds. Of the couplings, 1 is too small to tell from none, and taken as none. The fit misses the energies by 10 meV per spin, where those energies span 30 meV per spin. The spins are U 2.0 μB, by the orders' net moments. Spin–orbit coupling is left out, and the functional describes the f moments of U badly, so what follows may be far from the truth.", "The chief couplings in meV, each with the first atom's number of such neighbours: U–U +1.88 (4 at 7.35 Å).", "All of one atom's couplings add up to: U +7.51 meV.", "In the model this order is stable against every small turn, so no spiral, canting or other order lies lower.", "In a classical Monte Carlo (UppASD) it orders at 12 K, against 29 K in mean field. In one direction its order has next to no stiffness, since its layers or chains are hardly coupled or since couplings cancel, and a lone layer or chain of such spins never quite orders. So the Monte Carlo's figure is only an estimate: the temperature at which the order spreads across the finite sample that was simulated, or across one of its layers. Whether and where the real crystal orders would depend on its anisotropy and on quantum fluctuations, which are left out. The Curie–Weiss temperature is +29 K for these classical spins.", "Magnons, by UppASD's linear spin-wave theory without anisotropy: their band is 15 meV wide, and some spins twist almost freely, at least in one direction, so no stiffness is given for the long waves.", "The remaining notes are on the crystal's structure and ground state.", "The magnetic order is undecided, since the lowest states are too close to rank with confidence."]}, "run_times": {"this_property": ["r²SCAN+rVV10 single point, 7 runs (spin-polarised): from 22 s (18 atoms, 36 k-points) to 2.5 min (36 atoms, 18 k-points) on 16 vCPUs (Intel Xeon), summing to 7.4 min.", "r²SCAN+rVV10 single point, 3 runs (18 atoms, spin-polarised): from 43 s (32 k-points) to 3.2 min (30 k-points) on 16 vCPUs (Intel Xeon), summing to 4.9 min.", "UppASD, classical Heisenberg Monte Carlo temperature scan with the model's ground state and spin waves (1 spin and 2 couplings per cell, supercells of some thousands of spins): 19 s on 16 vCPUs (Intel Xeon).", "Together these used 3.4 vCPU-hours."]}}